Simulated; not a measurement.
{"material": "amorphous SiO₂/largely crystalline HfO₂ with an oxide layer of 50% Sc and 50% Te", "family": "dipole layers between amorphous silica and largely crystalline hafnia", "design": {"dopant": "Sc", "codopant": "Te", "share": 50}, "added_cations_1e14_per_cm2": {"Sc": 3.63, "Te": 3.63}, "method": "Learned potentials made this structure. NEP89 quenched the two films, and PET-MAD relaxed them, and then, with every mass set to 25 u, melted the middle of the stack at 5000 K, held it at 3200 K for 4.5 ps, cooled it to 1400 K in 9 ps and then to 100 K, and relaxed it. r²SCAN at 500 eV (PAW, Γ point, dipole correction) then relaxed it for up to 12 steps, towards 0.12 eV/Å. Atoms tagged 0 stayed where the potentials put them, and those tagged 2 moved as one body. The undoped stacks' and crystalline oxides' values were calculated beforehand in the DFT code, with the same PAW files. A threshold shift is the vacuum step of a blank, which is the same stack with a layer of HfO₂, less this stack's.", "check_against_measurements": "This method missed its check: for six elements, differences between mean shifts were 0.32 V off, where 0.25 was allowed and predicting no change gives 0.44. That supports a large change's direction, and not its size. The other quantities are unchecked. Measured with Sc alone, in other stacks: −0.05 V for a whole film of its oxide, with fixed charge taken out (Adachi et al., ECS Transactions 11(4), 157, 2007). No measured shift was compared for Te.", "limits": "There is no silicon channel, gate metal or fixed charge, and the layer was put at the interface by hand. The potentials have no explicit long-range electrostatics. PET-MAD's energies favour large dipoles more than r²SCAN's do, so it probably exaggerates differences between layers. The slab's free faces can set its gap. The melt's height is fixed by an assumed volume for each oxide, which the added thickness mostly repeats.", "note": "This is one small glass. Its step scatters from glass to glass by 0.6 to 1.2 V, depending on the layer, so only the mean of many is a prediction. A state's shares are as the DFT code divides it among the atoms, and another division would give other shares.", "zero_of_the_shifts": "The blank only adds HfO₂ to HfO₂, which should shift nothing, yet its vacuum step lies 0.26 ± 0.05 V from that of the stack with no layer, for an unknown cause. So the zero of these shifts is unsure by about that much, and those from the blank were mostly more negative than the measured ones.", "threshold_shift_of_all_cells_V": {"mean": -0.511, "standard_error": 0.065, "cells": 126, "mean_from_the_stack_with_no_layer": -0.248}, "r2SCAN": {"vacuum_step_hafnia_less_silica_eV": -1.455, "slab_gap_eV": 3.448, "highest_filled_state_shares": {"Si": 0.01, "O": 0.72, "Hf": 0.02, "Sc": 0.03, "Te": 0.23}, "lowest_empty_state_shares": {"Si": 0.0, "O": 0.44, "Hf": 0.14, "Sc": 0.03, "Te": 0.39}, "threshold_shift_V": -0.458, "largest_force_left_eV_per_angstrom": 0.102, "dopants": {"Sc": {"effective_coordination_number": 4.94, "oxygen_bond_angstrom": 2.067, "share_of_its_oxygens_on_Si": 0.22, "share_of_its_oxygens_on_Hf": 0.72}, "Te": {"effective_coordination_number": 3.62, "oxygen_bond_angstrom": 1.962, "share_of_its_oxygens_on_Si": 0.29, "share_of_its_oxygens_on_Hf": 0.5}}, "Si_O_Si_bridges": 44, "oxygens_on_one_Si": 8, "O_O_bonds": 0}, "structure_from_the_learned_potentials": {"cell_angstrom": [10.5, 10.5, 29.0], "elements": "Si Si O O O O Si Si O Si Si Si O O Si O O O O O Si Si Si O Si Si O O Si Si O Si O O O O O Si Si O O O O O O O O O O O Si O Si O O O Si O O O Si O O O O O O O O Si Si O O O O O O O O Hf Hf O Hf Hf O O Hf O O Hf Hf O O O Hf O O O O O O O Hf O O Hf Hf Hf Hf O O Hf Hf O O O Hf Hf O O O O O O Hf O O Hf Hf O O O O Hf O O Hf O O O Hf O Hf O O Sc Sc Te O O O O O O O Sc Te O Te O O Te O Sc O O", "tags": "0101000101110111110101010110000011101111000110111011010110100001100110101222221122222221122112121212111111122221122122211121221212122111112211111111111111111111111111", "positions_angstrom": [[0.085, 1.847, 6.075], [0.791, 7.732, 8.7], [5.733, 1.923, 8.738], [2.688, 5.107, 12.028], [9.48, 2.924, 5.444], [9.494, 8.159, 6.015], [8.336, 3.964, 6.071], [10.019, 7.804, 13.338], [6.788, 7.422, 5.786], [3.902, 4.45, 11.069], [6.845, 2.207, 9.872], [3.373, 9.778, 12.238], [6.843, 3.628, 5.496], [2.616, 6.87, 14.293], [4.971, 7.457, 10.82], [9.954, 5.722, 16.506], [5.87, 7.255, 13.948], [10.47, 8.046, 14.868], [8.656, 5.58, 5.967], [10.112, 1.102, 11.396], [0.212, 9.227, 6.366], [10.07, 2.732, 11.307], [4.4, 2.756, 8.343], [8.769, 3.5, 11.91], [8.275, 7.118, 6.447], [9.202, 6.744, 9.164], [1.849, 10.008, 11.675], [4.267, 8.167, 5.004], [3.259, 9.254, 5.754], [3.869, 7.798, 8.122], [1.657, 8.867, 5.643], [5.261, 3.991, 5.757], [7.065, 5.376, 12.38], [8.596, 5.726, 10.242], [0.518, 6.626, 12.739], [4.216, 2.88, 5.132], [3.861, 8.346, 11.599], [5.188, 1.776, 12.246], [6.956, 6.947, 12.819], [3.709, 3.571, 9.653], [1.594, 2.156, 5.526], [10.28, 0.24, 5.879], [2.362, 7.375, 8.55], [4.912, 8.007, 9.314], [5.58, 1.611, 13.793], [8.092, 7.309, 8.068], [8.271, 1.708, 9.285], [4.696, 5.839, 10.758], [6.866, 3.816, 10.167], [3.715, 9.208, 7.325], [7.831, 4.632, 11.185], [10.212, 7.813, 9.973], [5.203, 6.975, 5.683], [6.446, 7.707, 11.449], [8.313, 3.641, 7.652], [0.833, 3.222, 12.18], [0.468, 0.054, 12.316], [0.012, 2.103, 7.677], [10.482, 6.378, 8.149], [4.516, 6.73, 7.123], [3.172, 1.799, 5.803], [5.078, 5.465, 5.058], [3.427, 1.845, 7.414], [4.587, 3.31, 12.033], [10.163, 3.34, 9.8], [3.462, 0.288, 5.247], [4.916, 3.97, 7.37], [3.584, 9.624, 13.808], [6.476, 1.516, 11.278], [9.313, 2.744, 8.545], [1.863, 5.84, 13.27], [0.502, 9.185, 7.985], [8.228, 0.869, 18.487], [4.295, 4.234, 22.183], [1.818, 2.479, 23.941], [4.627, 5.984, 23.995], [9.877, 2.477, 23.996], [1.818, 5.981, 23.942], [8.201, 5.913, 20.34], [9.547, 6.086, 18.561], [3.184, 9.481, 22.468], [7.067, 9.482, 23.94], [5.772, 7.73, 23.57], [0.52, 4.226, 23.571], [4.294, 0.732, 22.184], [1.767, 7.732, 21.982], [0.52, 7.727, 23.569], [5.382, 8.624, 19.249], [2.821, 0.438, 18.346], [0.523, 0.727, 23.571], [8.435, 9.48, 22.468], [8.463, 7.369, 13.246], [8.238, 7.703, 18.409], [9.547, 0.728, 22.183], [4.13, 2.25, 18.44], [7.017, 7.727, 21.982], [0.258, 0.68, 17.991], [1.818, 9.479, 23.941], [0.255, 7.934, 17.964], [7.069, 5.982, 23.942], [6.693, 1.635, 16.178], [2.781, 9.487, 20.447], [6.849, 4.302, 19.812], [8.079, 4.427, 18.186], [5.737, 5.944, 19.448], [1.532, 7.853, 19.93], [1.649, 4.117, 19.883], [3.183, 5.983, 22.468], [5.77, 0.73, 23.57], [4.626, 9.48, 23.995], [7.065, 2.479, 23.94], [4.316, 9.407, 17.822], [9.242, 9.562, 18.438], [9.878, 5.978, 23.993], [1.767, 4.23, 21.985], [7.943, 9.535, 20.232], [8.434, 2.477, 22.469], [8.434, 5.978, 22.468], [4.624, 2.484, 23.996], [0.216, 9.48, 19.987], [2.962, 2.417, 20.308], [2.515, 9.163, 16.299], [9.545, 4.226, 22.184], [8.185, 2.599, 20.283], [3.184, 2.482, 22.468], [7.017, 0.729, 21.984], [5.3, 3.575, 17.394], [5.769, 4.231, 23.572], [9.566, 2.414, 18.533], [7.014, 4.232, 21.985], [0.389, 6.187, 20.023], [1.767, 0.732, 21.983], [9.545, 7.729, 22.181], [6.878, 7.626, 19.891], [4.654, 7.314, 16.793], [2.893, 5.812, 20.235], [6.832, 0.944, 19.887], [9.684, 2.943, 16.56], [4.296, 7.732, 22.181], [9.877, 9.478, 23.995], [1.514, 0.6, 19.891], [2.972, 7.764, 18.503], [1.267, 7.583, 16.232], [2.184, 5.885, 16.856], [8.344, 9.735, 16.53], [8.417, 4.355, 16.176], [2.035, 0.672, 16.474], [7.027, 10.415, 15.384], [0.133, 4.263, 18.529], [0.891, 0.908, 13.676], [5.366, 0.542, 18.593], [1.453, 4.557, 14.288], [3.887, 1.488, 16.457], [2.501, 3.549, 18.077], [4.112, 0.658, 11.75], [1.028, 4.176, 16.601], [5.33, 2.957, 15.469], [6.845, 4.065, 15.087], [1.905, 2.645, 13.689], [5.645, 2.686, 19.882], [5.471, 9.543, 16.077], [3.874, 6.082, 18.057], [0.41, 2.334, 20.06], [4.29, 8.05, 14.797], [1.524, 2.437, 15.557], [10.063, 9.269, 12.634]]}, "structure_after_r2SCAN": {"cell_angstrom": [10.5, 10.5, 29.0], "elements": "Si Si O O O O Si Si O Si Si Si O O Si O O O O O Si Si Si O Si Si O O Si Si O Si O O O O O Si Si O O O O O O O O O O O Si O Si O O O Si O O O Si O O O O O O O O Si Si O O O O O O O O Hf Hf O Hf Hf O O Hf O O Hf Hf O O O Hf O O O O O O O Hf O O Hf Hf Hf Hf O O Hf Hf O O O Hf Hf O O O O O O Hf O O Hf Hf O O O O Hf O O Hf O O O Hf O Hf O O Sc Sc Te O O O O O O O Sc Te O Te O O Te O Sc O O", "tags": "0101000101110111110101010110000011101111000110111011010110100001100110101222221122222221122112121212111111122221122122211121221212122111112211111111111111111111111111", "positions_angstrom": [[0.085, 1.847, 6.075], [0.789, 7.725, 8.686], [5.733, 1.923, 8.738], [2.774, 4.976, 12.023], [9.48, 2.924, 5.444], [9.494, 8.159, 6.015], [8.336, 3.964, 6.071], [10.1, 7.671, 13.273], [6.788, 7.422, 5.786], [3.98, 4.342, 11.065], [6.886, 2.133, 9.84], [3.414, 9.654, 12.171], [6.843, 3.628, 5.496], [2.628, 6.671, 14.267], [5.035, 7.345, 10.795], [9.876, 5.37, 16.401], [5.954, 7.204, 13.863], [10.524, 7.843, 14.818], [8.656, 5.58, 5.967], [10.16, 0.991, 11.316], [0.212, 9.227, 6.366], [10.147, 2.628, 11.27], [4.4, 2.756, 8.343], [8.884, 3.426, 11.93], [8.275, 7.118, 6.447], [9.21, 6.723, 9.151], [1.921, 9.89, 11.527], [4.267, 8.167, 5.004], [3.259, 9.254, 5.754], [3.869, 7.798, 8.122], [1.657, 8.867, 5.643], [5.261, 3.991, 5.757], [7.156, 5.286, 12.369], [8.654, 5.654, 10.21], [0.568, 6.472, 12.666], [4.216, 2.88, 5.132], [3.938, 8.181, 11.652], [5.261, 1.62, 12.181], [7.038, 6.868, 12.743], [3.705, 3.522, 9.649], [1.594, 2.156, 5.526], [10.28, 0.24, 5.879], [2.362, 7.375, 8.55], [4.902, 7.969, 9.325], [5.644, 1.399, 13.721], [8.092, 7.309, 8.068], [8.3, 1.65, 9.226], [4.774, 5.73, 10.744], [6.955, 3.726, 10.187], [3.715, 9.208, 7.325], [7.936, 4.545, 11.181], [10.212, 7.794, 9.959], [5.203, 6.975, 5.683], [6.532, 7.599, 11.359], [8.313, 3.641, 7.652], [0.986, 3.046, 12.058], [0.547, -0.068, 12.198], [0.012, 2.103, 7.677], [10.484, 6.375, 8.122], [4.516, 6.73, 7.123], [3.172, 1.799, 5.803], [5.078, 5.465, 5.058], [3.427, 1.845, 7.414], [4.674, 3.164, 11.979], [10.175, 3.314, 9.793], [3.462, 0.288, 5.247], [4.916, 3.97, 7.37], [3.521, 9.527, 13.754], [6.555, 1.385, 11.224], [9.313, 2.744, 8.545], [1.884, 5.661, 13.227], [0.502, 9.185, 7.985], [8.179, 0.506, 18.39], [4.17, 3.876, 22.074], [1.694, 2.12, 23.832], [4.503, 5.625, 23.886], [9.752, 2.118, 23.887], [1.694, 5.623, 23.833], [8.109, 5.543, 20.218], [9.455, 5.73, 18.449], [3.06, 9.122, 22.359], [6.943, 9.124, 23.831], [5.648, 7.371, 23.461], [0.396, 3.868, 23.462], [4.17, 0.373, 22.075], [1.642, 7.373, 21.874], [0.395, 7.369, 23.461], [5.31, 8.216, 19.024], [2.752, 0.137, 18.284], [0.398, 0.368, 23.462], [8.311, 9.121, 22.359], [8.537, 7.301, 13.153], [8.162, 7.353, 18.302], [9.422, 0.37, 22.074], [4.068, 1.914, 18.412], [6.893, 7.369, 21.874], [0.205, 0.348, 17.873], [1.694, 9.121, 23.832], [0.193, 7.599, 17.86], [6.944, 5.624, 23.834], [6.687, 1.315, 16.104], [2.683, 9.126, 20.331], [6.762, 3.933, 19.677], [8.031, 4.044, 18.058], [5.664, 5.568, 19.354], [1.455, 7.499, 19.807], [1.571, 3.794, 19.773], [3.059, 5.625, 22.36], [5.645, 0.371, 23.462], [4.502, 9.122, 23.886], [6.94, 2.121, 23.831], [4.252, 9.153, 17.673], [9.166, 9.196, 18.337], [9.753, 5.619, 23.884], [1.643, 3.872, 21.876], [7.839, 9.174, 20.124], [8.309, 2.119, 22.36], [8.31, 5.62, 22.359], [4.5, 2.125, 23.887], [0.116, 9.135, 19.88], [2.865, 2.079, 20.221], [2.512, 8.933, 16.204], [9.42, 3.867, 22.075], [8.106, 2.251, 20.164], [3.06, 2.124, 22.359], [6.892, 0.371, 21.875], [5.289, 3.201, 17.373], [5.645, 3.873, 23.463], [9.501, 2.066, 18.406], [6.89, 3.873, 21.876], [0.28, 5.853, 19.913], [1.643, 0.374, 21.874], [9.421, 7.37, 22.072], [6.779, 7.258, 19.771], [4.554, 7.034, 16.595], [2.779, 5.508, 20.121], [6.785, 0.592, 19.795], [9.665, 2.595, 16.428], [4.171, 7.374, 22.073], [9.752, 9.119, 23.886], [1.408, 0.253, 19.788], [2.87, 7.458, 18.328], [1.309, 7.342, 16.172], [2.128, 5.569, 16.763], [8.306, 9.409, 16.404], [8.389, 4.003, 16.051], [1.99, 0.425, 16.387], [7.02, 10.123, 15.268], [0.071, 3.925, 18.419], [0.978, 0.77, 13.558], [5.299, 0.192, 18.548], [1.446, 4.357, 14.195], [3.884, 1.091, 16.424], [2.454, 3.22, 17.987], [4.196, 0.499, 11.668], [0.97, 3.873, 16.514], [5.296, 2.634, 15.449], [6.738, 3.792, 15.042], [1.993, 2.479, 13.61], [5.563, 2.316, 19.851], [5.472, 9.266, 15.962], [3.816, 5.814, 17.861], [0.322, 1.996, 19.944], [4.286, 7.894, 14.644], [1.593, 2.221, 15.46], [10.191, 9.14, 12.593]]}, "run_times": ["melt and quench of 2 cells with the learned potential PET-MAD, 64 runs (166 atoms): 2,055 to 4,814 s each on 4 vCPUs (AMD EPYC, Intel Xeon).", "r²SCAN relaxation, 128 runs (166 atoms): 116 to 928 s each on 16 vCPUs (AMD EPYC, Intel Xeon).", "HSE06 single point, 4 runs (166 atoms): 445 to 542 s each on 16 vCPUs (AMD EPYC)."]}